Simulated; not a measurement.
{"formula": "K4GeSiSe6", "space_group": "P1", "property": "relaxed structure and formation energy", "method": {"name": "r²SCAN+rVV10", "program": "dft"}, "notes": ["A learned potential took the relaxation's first steps, and DFT finished it. No distortion of lower symmetry was looked for, except any that an order of spins or orbitals brings, so the crystal may be unstable against one.", "The hull is built from a list of measured and predicted phases of these elements, in the same method. Most of those were relaxed by a learned potential and then loosely by DFT, which in a few left the potential's cell as it was.", "A label such as K1 counts that element's sites, in the structure's order.", "Our list of phases has no other structure of this formula, so none was compared.", "The gap in r²SCAN+rVV10 is typically 20 to 30% too narrow, by our tests."], "structure": {"cell": {"a": 6.819, "b": 7.346, "c": 8.466, "alpha": 74.27, "beta": 71.91, "gamma": 66.48}, "sites": [["K", "1a", 0, 0, 0], ["K", "1a", 0.1943, 0.403, 0.2429], ["K", "1a", 0.4533, 0.7396, 0.4342], ["K", "1a", 0.7467, 0.6573, 0.8069], ["Ge", "1a", 0.4615, 0.2578, 0.8069], ["Si", "1a", 0.737, 0.1409, 0.4359], ["Se", "1a", 0.2574, 0.5869, 0.8374], ["Se", "1a", 0.383, 0.1537, 0.589], ["Se", "1a", 0.4722, 0.0112, 0.0419], ["Se", "1a", 0.7269, 0.378, 0.207], ["Se", "1a", 0.8265, 0.2395, 0.6412], ["Se", "1a", 0.9377, 0.8239, 0.4034]], "relaxed_in": "r²SCAN+rVV10", "before_relaxation": {"source": "a calculated one from the Open Quantum Materials Database", "space_group": "P1", "cell": {"a": 6.935, "b": 7.553, "c": 8.7, "alpha": 75.06, "beta": 71.82, "gamma": 66.41}, "sites": [["K", "1a", 0, 0, 0], ["K", "1a", 0.2052, 0.401, 0.2299], ["K", "1a", 0.449, 0.7412, 0.43], ["K", "1a", 0.7587, 0.6583, 0.7967], ["Ge", "1a", 0.4683, 0.2574, 0.7966], ["Si", "1a", 0.7386, 0.1419, 0.4322], ["Se", "1a", 0.2698, 0.5828, 0.831], ["Se", "1a", 0.3838, 0.1625, 0.5802], ["Se", "1a", 0.4759, 0.0154, 0.0253], ["Se", "1a", 0.7334, 0.3734, 0.2099], ["Se", "1a", 0.834, 0.2317, 0.6351], ["Se", "1a", 0.9325, 0.8289, 0.3966]]}}, "values": {"formation_energy_eV_per_atom": -1.069, "energy_above_hull_meV_per_atom": 1, "cohesive_energy_eV_per_atom": 3.47, "band_gap_eV": 2.14, "gap_is_direct": false, "least_direct_gap_eV": 2.23, "density_g_per_cm3": 3.33, "volume_Å3_per_atom": 30.36, "magnetic_order": "none", "dimensions_of_bonding": 3, "is_polar": true, "nearest_neighbours_Å": {"Si–Se": 2.22, "Ge–Se": 2.3, "K–Se": 3.26}, "neighbours": {"K1": "7 Se at 3.26 to 3.84 Å and 1 Si at 3.79 Å", "K2": "7 Se at 3.29 to 3.75 Å", "K3 and K4": "7 Se at 3.29 to 3.85 Å [1 more Se at 4.32 Å]", "Ge": "4 Se (2 at 2.30, 1 at 2.42 and 1 at 2.45 Å) [GeSe₄ tetrahedron, angles 92 to 119°]", "Si": "4 Se at 2.22 to 2.37 Å [SiSe₄ tetrahedron, angles 96 to 118°]", "Se1 and Se3": "1 Ge at 2.30 Å and 5 K at 3.27 to 3.50 Å", "Se2 and Se5": "1 Si at 2.34 to 2.37 Å, 1 Ge at 2.42 to 2.45 Å (Si–Se–Ge 86°) and 4 K at 3.34 to 3.85 Å", "Se4 and Se6": "1 Si at 2.22 to 2.23 Å and 5 K at 3.26 to 3.52 Å"}, "shortest_distances_of_other_pairs_Å": {"Ge–Si": 3.26, "K–Ge": 3.81}, "lowest_mixture_of_other_formulas": [{"formula": "K2GeSe3", "space_group": "P-1", "share_of_atoms": 0.5, "formation_energy_eV_per_atom": -1.009, "structure_is_from": "the Materials Project"}, {"formula": "K2SiSe3", "space_group": "P-1", "share_of_atoms": 0.5, "formation_energy_eV_per_atom": -1.129, "structure_is_by_analogy": true}], "energy_above_that_mixture_meV_per_atom": 1}, "notes_on_the_results": {"notes": ["Through its 4 Se, Ge shares an edge with 1 Si. Through its 4 Se, Si shares an edge with 1 Ge. That count leaves out K.", "The formation energy is relative to bcc K, diamond Ge, diamond Si and trigonal Se.", "The relaxed crystal is itself among the listed phases, one from OQMD.", "No moments survive from a start with parallel spins.", "The band gap is indirect, from a point near k = (0.03, 0.39, 0.34) to the zone-boundary point k = (0, 0.5, 0). The least direct gap lies at a point near k = (−0.03, 0.36, 0.07). Here k is in the reciprocal axes of the conventional cell."], "on_the_method": {"known_error": "On compounds with a large volume per atom in our tests, it missed measured formation enthalpies by 0.06 eV per atom and volumes by 1.7% on average. Its competing phases and elements may have used any of our builds. Put on one zero, their energies agreed within 0.13 meV per atom in nine of ten, but about one magnetic run in fifty ended in another state."}}, "run_times": {"relaxation_and_ground_state": ["The learned potential PET-MAD, first guess at the structure, which DFT may not use (12 atoms): 10 s on 4 vCPUs (AMD EPYC).", "r²SCAN+rVV10 single point, 2 runs (12 atoms): 20 s (120 k-points) and 26 s (36 k-points, spin-polarised) on 16 vCPUs (Intel Xeon).", "r²SCAN+rVV10 relaxation (12 atoms, 36 k-points, 7 steps): 17 s on 16 vCPUs (Intel Xeon).", "r²SCAN+rVV10 single point with band energies, 4 runs (12 atoms, 36 k-points): from 11 s (bands at 45 k-points) to 28 s (bands at 131 k-points) on 16 vCPUs, summing to 68 s.", "Together these used 36 vCPU-minutes."]}}